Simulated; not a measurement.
{"formula": "ZrPd12Sn3", "space_group": "P4/mmm", "property": "electric field gradients and quadrupole couplings", "method": {"name": "r²SCAN", "program": "our DFT code", "known_error": "In our tests on 74 crystals, 83 quadrupole couplings of various elements lay typically 10% from the measured ones, and within 25% four times in five, though small ones can be far off."}, "notes": ["The gradients are for atoms at rest. Vzz is the tensor's principal value of largest size. A coupling is the size of eQVzz/h, for the isotope's tabulated quadrupole moment Q (Stone, IAEA, INDC(NDS)-0833, 2021). A site's number counts its element's sites in the structure's order.", "Spin–orbit coupling is left out, which can move the gradients at and beside Sn. In our tests it moved some heavy elements' by next to nothing, and Bi's in Bi₂Se₃ by over half."], "caution": "Some of these results are doubtful; see the notes after them.", "structure": {"cell": {"a": 4.004, "c": 15.985}, "sites": [["Zr", "1a", 0, 0, 0], ["Pd", "1c", 0.5, 0.5, 0], ["Pd", "1d", 0.5, 0.5, 0.5], ["Pd", "2h", 0.5, 0.5, 0.2494], ["Pd", "4i", 0, 0.5, 0.1235], ["Pd", "4i", 0, 0.5, 0.3748], ["Sn", "1b", 0, 0, 0.5], ["Sn", "2g", 0, 0, 0.2513]], "relaxed_in": "r²SCAN", "starting_structure": "a calculated one from the Alexandria database"}, "values": {"sites": {"Zr": {"Vzz_1e21_V_per_m2": 0.91, "asymmetry": 0.0, "isotope": "91Zr", "quadrupole_coupling_size_MHz": 3.86, "highest_NQR_line_MHz": 1.16}, "Pd1": {"Vzz_1e21_V_per_m2": -9.84, "asymmetry": 0.0, "Vzz_axis": "along c", "isotope": "105Pd", "quadrupole_coupling_size_MHz": 157, "highest_NQR_line_MHz": 47.1}, "Pd2": {"Vzz_1e21_V_per_m2": -8.15, "asymmetry": 0.0, "Vzz_axis": "along c", "isotope": "105Pd", "quadrupole_coupling_size_MHz": 130, "highest_NQR_line_MHz": 39.0}, "Pd3": {"Vzz_1e21_V_per_m2": -8.47, "asymmetry": 0.0, "Vzz_axis": "along c", "isotope": "105Pd", "quadrupole_coupling_size_MHz": 135, "highest_NQR_line_MHz": 40.5}, "Pd4": {"Vzz_1e21_V_per_m2": -9.12, "asymmetry": 0.06, "Vzz_axis": "at right angles to c", "isotope": "105Pd", "quadrupole_coupling_size_MHz": 146, "highest_NQR_line_MHz": 43.6}, "Pd5": {"Vzz_1e21_V_per_m2": -8.61, "asymmetry": 0.03, "Vzz_axis": "at right angles to c", "isotope": "105Pd", "quadrupole_coupling_size_MHz": 137, "highest_NQR_line_MHz": 41.2}, "Sn1": {"Vzz_1e21_V_per_m2": 0.13, "asymmetry": 0.0}, "Sn2": {"Vzz_1e21_V_per_m2": 0.33, "asymmetry": 0.0}}}, "ground_state": {"method": "r²SCAN", "program": "our DFT code", "energy_above_hull_meV_per_atom": 0, "magnetic_order": "none"}, "notes_on_the_results": {"notes": ["By Löwdin's projections, Pd1's d orbitals hold 9.30 electrons, and dxy + dx²−y² − (dxz + dyz)/2 − dz² is −0.07, with z along the axis of Vzz; Pd4's d orbitals hold 9.34 electrons, and dxy + dx²−y² − (dxz + dyz)/2 − dz² is −0.05, with z along the axis of Vzz; Pd5's d orbitals hold 9.37 electrons, and dxy + dx²−y² − (dxz + dyz)/2 − dz² is −0.06, with z along the axis of Vzz. These counts move charge from anions to cations, so they compare only between sites with like neighbours, and to about 0.03 electron. A positive imbalance makes Vzz more positive, but uneven p orbitals, which aren't counted, often outweigh it.", "The gradient at Pd1, Pd2, Pd3, Pd4 and Pd5 is what is left of large parts that cancel. In our repeats of gradients over 0.3 × 10²¹ V/m² that passed our other checks, our DFT code's and VASP's sizes differed by over a quarter at 3 of 36 sites of Pd and 12 of 55 of Pt.", "At Zr, Sn1 and Sn2, a coarser mesh of k-points may change the gradient by up to a quarter, or by 0.04 × 10²¹ V/m² where it is small."]}, "run_times": {"this_property": ["Our DFT code, r²SCAN single point with electric field gradients (16 atoms, 726 k-points): 26 s on 16 vCPUs (Intel Xeon).", "Our DFT code, r²SCAN single point with electric field gradients (16 atoms, 324 k-points): 24 s on 4 vCPUs (AMD EPYC).", "Our DFT code, r²SCAN single point (16 atoms, 864 k-points): 22 s on 16 vCPUs (AMD EPYC).", "Together these used 14 vCPU-minutes."]}}